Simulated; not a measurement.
{"property": "binding energies and charge levels of a defect pair", "host": "zinc-blende CdTe", "formula": "CdTe", "space_group": "F-43m", "defect": "Cl on a site of Te next to a vacancy of Te", "symbol": "Cl_Te–v_Te", "method": "The defects' values and the gaps are calculated by DFT, and not measured. The main ones are the hybrid HSE06's, with r²SCAN's beside them where those were obtained. The program is the DFT code, a plane-wave PAW code, at 420 eV, with one mean-value k-point in each supercell. In every functional the cell is held at r²SCAN's lattice, and the host's sites and the distances between them are r²SCAN's. At each charge r²SCAN relaxed many starts in the small cell (sites, bonds made or broken, spins and random moves), and the best of those in the main cell. HSE06 then relaxed the best few at the charges that might be stable, with further starts where a carrier might settle on one atom. Charged cells have Kumagai and Oba's correction (Phys. Rev. B 89, 195205), by our own code, with the static permittivity. Band edges are the perfect crystal's in the same functional, a hybrid's from a coarse mesh plus r²SCAN's change to a fine one, and they aren't shifted to the measured gap. As a check of the size, r²SCAN's lowest structures were relaxed again in the large cell. There is no spin–orbit coupling, dispersion term or vibrational energy. Each run's spin is collinear and fixed. Open shells with no net spin were tried only on dangling bonds in a covalent crystal, or where some moments had turned over by themselves. Holes on separate anions were mostly tried only with parallel spins, so their net spin is undecided.", "known_error": "Against 60 measured levels of pairs, most of them in Si and none a deep one in an oxide, this method's HSE06 missed by 0.09 eV on average and by at most 0.42, so close levels or spins may be in the wrong order, and 14 of the 60 came out metastable or at or beyond a band's edge. Against 18 measured binding energies HSE06 missed by 0.21 eV on average and by at most 0.74, nearly always binding too strongly. Other functionals' values weren't checked against measurements. Levels in wide-gap oxides and nitrides are probably less sure, since they move with the share of exact exchange. The large cell moved about 95% of r²SCAN's levels and bindings by 0.09 eV or less, though it tends to move a layered host's further. Searching 61 defects again, with three times the random moves, found a lower state in HSE06 for 5 of them, by 0.2 to 0.5 eV, and at 7 of 183 stable charges.", "definitions": "The two parts are nearest neighbours of their kinds of site, and an interstitial lies beside its partner or on an atom beside it. A binding energy is the separate parts' energy less the pair's, so it's positive where they attract. At a fixed charge the parts share it in the cheapest way that their counted states allow, which may leave a hole (h⁺) or an electron (e⁻) to the crystal. At a given Fermi level each has its own stable charge, and electrons come and go at that level. A neutral defect is the lowest of its neutral state and its charged ones with their carriers given to the crystal, at the band's edge or self-trapped. Each charge has the lowest sites, shape and spin that were found for it, so a level may join states on unlike sites. Levels are thermodynamic. Stable charges, structures and unlabelled values are HSE06's. A level at or just beyond an edge is of a localised state, and may lie inside the real gap, above all where HSE06's is too narrow. Another functional's values are for the same charges, from its own valence band, and may lie outside its own gap. They're left out where no such state was obtained in it, or its lowest isn't counted. A state isn't counted if a carrier has over 30% of its weight spread on the far half of the atoms, so shallow, hydrogen-like levels are missing, and such a donor or acceptor shows as charged across the gap. Nor is one in which the host breaks down at an extreme charge, by joining its anions with more holes than the parts bring or by further atoms leaving their sites, though most that have a milder charge's shape do count, as do most pairs with v_O at +2. Such states weren't searched in full. A state's energy is its cell's less the perfect cell's, with its electrons exchanged at the valence band's top and no reservoir for its atoms. Its nearest atoms are in Å from its middle. An atom's moment is the spin in its share of the cell, which can be a neighbour's dangling bond's. A small v is a vacancy.", "notes_with_values_in_HSE06_unless_they_name_another_method": ["Some of these results are doubtful; see the notes after them."], "band_gap_eV": {"HSE06": 1.51, "r2SCAN": 1.17}, "binding_energies": {"at_fixed_charge": [{"reaction": "Cl_Te(+1) + v_Te(+2) → Cl_Te–v_Te(+3)", "binding_eV": {"HSE06": -0.51, "r2SCAN": -0.52, "r2SCAN_in_the_large_cell": -0.52}}, {"reaction": "Cl_Te(+1) + v_Te(0) → Cl_Te–v_Te(+1)", "binding_eV": {"HSE06": 0.36, "r2SCAN": 0.31, "r2SCAN_in_the_large_cell": 0.3}}, {"reaction": "Cl_Te(+1) + v_Te(0) + 2 e⁻ → Cl_Te–v_Te(-1)", "binding_eV": {"HSE06": 0.5}}], "by_fermi_level_in_HSE06": [{"fermi_level": "the valence band's top", "reaction": "Cl_Te(+1) + v_Te(+2) → Cl_Te–v_Te(+3)", "binding_eV": {"HSE06": -0.51}}, {"fermi_level": "mid-gap", "reaction": "Cl_Te(+1) + v_Te(+2) + 2 e⁻ → Cl_Te–v_Te(+1)", "binding_eV": {"HSE06": -0.39}}, {"fermi_level": "the conduction band's bottom", "reaction": "Cl_Te(+1) + v_Te(0) + 2 e⁻ → Cl_Te–v_Te(-1)", "binding_eV": {"HSE06": 0.5}}], "between_neutral_defects_in_HSE06": {"binding_eV": {"HSE06": 0.36}, "with_their_carriers_in_the_crystal": ["Cl_Te–v_Te(+1)", "Cl_Te(+1)"]}}, "stable_charges_in_HSE06": [3, 1, -1], "charge_transition_levels": [{"transition": "(+3/+1)", "above_valence_band_eV": {"HSE06": 0.7, "r2SCAN": 0.37, "r2SCAN_in_the_large_cell": 0.37}, "below_conduction_band_in_HSE06_eV": 0.82}, {"transition": "(+1/-1)", "above_valence_band_eV": {"HSE06": 1.44, "r2SCAN": 1.08, "r2SCAN_in_the_large_cell": 1.09}, "below_conduction_band_in_HSE06_eV": 0.07}], "levels_of_metastable_charges_between": [{"transition": "(+3/+2)", "above_valence_band_eV": {"HSE06": 1.12, "r2SCAN": 0.73}, "below_conduction_band_in_HSE06_eV": 0.4}, {"transition": "(+2/+1)", "above_valence_band_eV": {"HSE06": 0.28, "r2SCAN": 0.0}, "below_conduction_band_in_HSE06_eV": 1.23}, {"transition": "(0/-1)", "above_valence_band_eV": {"HSE06": 1.26, "r2SCAN": 0.99}, "below_conduction_band_in_HSE06_eV": 0.25}], "parts_alone": {"Cl_Te": {"stable_charges_in_HSE06": [1], "charge_transition_levels": []}, "v_Te": {"stable_charges_in_HSE06": [2, 0], "charge_transition_levels": [{"transition": "(+2/0)", "above_valence_band_eV": {"HSE06": 1.13, "r2SCAN": 0.78, "r2SCAN_in_the_large_cell": 0.78}, "below_conduction_band_in_HSE06_eV": 0.38}], "levels_of_metastable_charges_between": [{"transition": "(+1/0)", "above_valence_band_eV": {"HSE06": 0.62, "r2SCAN": 0.27, "r2SCAN_in_the_large_cell": 0.27}, "below_conduction_band_in_HSE06_eV": 0.89}]}}, "states": [{"method": "HSE06", "charge": 3, "stable_for_fermi_levels_eV": [0.0, 0.7], "net_spin_μB": 0, "structure": "One Cl lies on a 4-fold site of Te, with 3 Cd at 2.55 to 3.02 Å. A 4-fold site of Te is empty, 4.71 Å from the Cl.", "energy_eV": {"HSE06": 12888.46}, "of_which_Kumagai_Oba_correction_eV": 0.562, "nearest_atoms": ["Cl 0.10 1.72 -1.60", "Cd 2.01 0.44 -0.49", "Cd 1.66 3.36 -3.44", "Cd -1.80 3.37 0.07", "Cd -2.13 0.31 3.68", "Cd 1.94 -3.78 3.66", "Cd -2.14 -3.82 -0.44", "Cd -2.01 -0.35 -3.65"]}, {"method": "HSE06", "charge": 2, "stable_for_fermi_levels_eV": null, "net_spin_μB": 1, "structure": "One Cd lies between the sites, with 2 Te at 2.84 Å and 1 Cd at 3.21 Å. One Cl lies 0.42 Å from a 4-fold site of Te, with 3 Cd at 2.73 to 2.79 Å. A 4-fold site of Te is empty, 2.38 Å from the Cd and 4.98 Å from the Cl. A 4-fold site of Cd is empty, 1.51 Å from the Cd and 3.26 Å from the Cl. The two empty sites are 2.84 Å apart. Those two atoms are 4.74 Å apart. Its largest moments, in μB, are 0.39 on Cd and 0.16 on Cd.", "energy_eV": {"HSE06": 12889.576}, "of_which_Kumagai_Oba_correction_eV": 0.187}, {"method": "HSE06", "charge": 1, "stable_for_fermi_levels_eV": [0.7, 1.44], "net_spin_μB": 0, "structure": "One Cd lies between the sites, with 1 Cd at 2.77 Å and 2 Te at 2.99 Å. One Cl lies 0.44 Å from a 4-fold site of Te, with 3 Cd at 2.73 to 2.79 Å. A 4-fold site of Te is empty, 1.87 Å from the Cd and 5.00 Å from the Cl. A 4-fold site of Cd is empty, 1.49 Å from the Cd and 3.28 Å from the Cl. The two empty sites are 2.84 Å apart. Those two atoms are 4.60 Å apart.", "energy_eV": {"HSE06": 12889.856}, "of_which_Kumagai_Oba_correction_eV": 0.003, "nearest_atoms": ["Cd 0.92 -0.85 0.86", "Cl -1.02 2.09 -2.09", "Cd 0.75 -2.81 2.81", "Te 2.39 -1.38 -1.69", "Te 2.39 1.69 1.38", "Cd -2.40 0.26 -3.57", "Cd -2.40 3.57 -0.25", "Cd 0.86 3.55 -3.55", "Cd -2.69 0.54 3.43", "Cd -2.69 -3.43 -0.54"], "next_state_found": {"method": "HSE06", "higher_by_eV": {"HSE06": 0.03}, "net_spin_μB": 0, "structure": "One Cd lies between the sites, with 1 Cd at 2.86 Å and 2 Te at 2.99 to 3.15 Å. One Cl lies 0.41 Å from a 4-fold site of Te, with 3 Cd at 2.72 to 2.81 Å. A 4-fold site of Te is empty, 1.70 Å from the Cd and 4.97 Å from the Cl. A 4-fold site of Cd is empty, 1.24 Å from the Cd and 3.25 Å from the Cl. The two empty sites are 2.84 Å apart. Those two atoms are 3.96 Å apart."}}, {"method": "HSE06", "charge": 0, "stable_for_fermi_levels_eV": null, "net_spin_μB": 1, "structure": "One Cd lies between the sites, with 3 Cd at 2.97 to 3.31 Å and 2 Te at 3.04 Å. One Cl lies 0.47 Å from a 4-fold site of Te, with 3 Cd at 2.73 to 2.76 Å. A 4-fold site of Te is empty, 1.62 Å from the Cd and 5.03 Å from the Cl. A 4-fold site of Cd is empty, 1.61 Å from the Cd and 3.31 Å from the Cl. The two empty sites are 2.84 Å apart. Those two atoms are 4.63 Å apart. Of the host's other atoms, these have drawn together: Cd–Cd from 4.64 to 3.10 Å. Its largest moments, in μB, are 0.18 on Cd, 0.15 on Cd, 0.12 on Cd and 0.12 on Cd.", "energy_eV": {"HSE06": 12891.477}, "of_which_Kumagai_Oba_correction_eV": 0}, {"method": "HSE06", "charge": -1, "stable_for_fermi_levels_eV": [1.44, 1.51], "net_spin_μB": 0, "structure": "One Cd lies between the sites, with 1 Cd at 2.74 Å and 2 Te at 3.00 Å. One Cl lies 0.50 Å from a 4-fold site of Te, with 3 Cd at 2.72 to 2.77 Å. A 4-fold site of Te is empty, 1.96 Å from the Cd and 5.05 Å from the Cl. A 4-fold site of Cd is empty, 1.63 Å from the Cd and 3.34 Å from the Cl. The two empty sites are 2.84 Å apart. Those two atoms are 4.83 Å apart. Of the host's other atoms, these have drawn together: Cd–Cd from 4.64 to 2.80 Å.", "energy_eV": {"HSE06": 12892.738}, "of_which_Kumagai_Oba_correction_eV": 0.175, "nearest_atoms": ["Cd 1.03 -0.93 0.93", "Cl -1.08 2.14 -2.14", "Cd -2.36 -0.44 2.39", "Cd -2.35 -2.42 0.41", "Te 2.39 -1.38 -1.71", "Te 2.39 1.71 1.38", "Cd 0.97 -2.87 2.87", "Cd 0.79 3.54 -3.54", "Cd -2.52 0.24 -3.55", "Cd -2.52 3.55 -0.24", "Cd 4.11 0.24 3.09", "Cd 4.11 -3.09 -0.24"]}], "search": {"charges_tried": [-3, -2, -1, 0, 1, 2, 3, 4, 5], "r2SCAN_relaxations_in_the_small_cell": 367, "r2SCAN_relaxations_in_the_main_cell": 54, "HSE06_relaxations": 20}, "host_crystal": {"lattice": "relaxed in r²SCAN", "primitive_cell_Å": ["3.2787 -3.2787 0.0000", "-3.2787 0.0000 -3.2787", "3.2787 3.2787 0.0000"], "atoms_Å": ["Cd 0.0000 0.0000 0.0000", "Te 1.6394 -1.6394 -1.6393"], "static_permittivity_in_r2SCAN_xx_yy_zz": [10.7, 10.7, 10.7], "supercells": {"small": {"atoms": 64, "nearest_image_Å": 13.1}, "main": {"atoms": 216, "nearest_image_Å": 19.7, "matrix": [[-3, -6, -3], [-3, 0, 3], [-3, 0, -3]], "k_point": [0.23, -0.23, -0.25]}, "large": {"atoms": 304, "nearest_image_Å": 24.1}}}, "notes_on_the_results": {"notes_with_values_in_HSE06_unless_they_name_another_method": ["Cl_Te–v_Te(+1) has more of the host's atoms off their sites than at +3, so its further carriers may be held by the rearranged host as much as by the defect.", "Cl_Te–v_Te(-1) has more of the host's atoms off their sites than at +3, so its further carriers may be held by the rearranged host as much as by the defect.", "No state of Cl_Te–v_Te(-2) was found, as each relaxation that ended had changed it into other defects or distorted the whole cell."]}, "run_times": ["search of many r²SCAN relaxations, four at a time, in the small cell, 14 runs (63 to 64 atoms): 1,675 to 6,139 s each on 16 vCPUs (AMD EPYC, Intel Xeon).", "r²SCAN relaxation, in the main cell, 55 runs: 7 to 48 s each on one H100.", "HSE06 band edges, in the primitive cell (2 atoms): 16 s on 32 vCPUs (AMD EPYC).", "r²SCAN band edges, in the primitive cell, 2 runs (2 atoms): 8 to 29 s each on 32 vCPUs (AMD EPYC).", "HSE06 relaxation, in the main cell, 21 runs: 29 to 166 s each on one H100.", "r²SCAN relaxation, in the large cell, 4 runs: 12 to 21 s each on one H100."]}